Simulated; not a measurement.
{"formula": "PdCr2O6", "space_group": "Pnnm", "property": "altermagnetism and spin splitting", "method": {"name": "r²SCAN+U (U = 1 eV on Cr)", "program": "dft", "known_error": "Its classing of a given order agreed with a second analysis for all 137 antiferromagnets in our tests, so it is as sure as the calculated order and structure."}, "notes": ["In the calculated order, spins are opposed in all of the Cr–Cr pairs at 3.05 Å and in none at 3.54 Å. The real crystal's pattern can be another.", "The remaining notes are on the crystal's structure and ground state.", "r²SCAN+U can choose the wrong magnetic order, or give one to a crystal that really has none."], "values": {"is_altermagnet": false, "largest_spin_moment_within_a_sphere_μB": 1.75, "best_other_order_less_best_altermagnet_meV_per_magnetic_atom": -50}, "structure": {"cell": {"a": 4.496, "b": 5.086, "c": 8.097}, "sites": [["Pd", "2a", 0, 0, 0], ["Cr", "4f", 0, 0.5, 0.1884], ["O", "4g", 0.1988, 0.3447, 0], ["O", "8h", 0.2382, 0.8257, 0.1751]], "relaxed_in": "r²SCAN+U (U = 1 eV on Cr)", "starting_structure": "a calculated one from the Alexandria database"}, "ground_state": {"method": "r²SCAN+U", "program": "dft", "energy_above_hull_meV_per_atom": 54, "magnetic_order": "antiferromagnetic"}, "notes_on_the_results": {"notes": ["It isn't an altermagnet, since an inversion takes one spin's atoms to the other's, which makes the two spins' bands the same at every k-point. Of the orders that were searched, the best altermagnet lies 50 meV per Cr higher. That compares the best order of each sort on the structure and k-points of the search's rougher runs, and so leaves out what each gains by relaxing.", "The remaining notes are on the crystal's structure and ground state.", "In our tests on oxides of tetravalent or pentavalent Cr, so narrow a gap in r²SCAN with a U was typically a quarter of HSE06's. So it may be several times too narrow, though the only one that we could set against measurement was too wide."]}}